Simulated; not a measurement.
{"formula": "K3MnCrO8", "space_group": "R3m", "property": "Seebeck coefficient against doping and temperature", "of": {"carriers": "electrons"}, "method": {"name": "Boltzmann equation at a constant relaxation time, on r²SCAN's bands with spin–orbit coupling", "program": "The DFT code and BoltzTraP2 26.3.1", "known_error": "In our only tests with gaps over 1 eV in r²SCAN, on three oxides and TiCoSb, whose gaps reach 2.2 eV, it fell short of all 14 measured coefficients, typically by a third."}, "notes": ["BoltzTraP2 interpolated the bands from 38 k-points that symmetry leaves distinct, and misses further points near the edges by about 1 meV.", "Each mass is that of one parabolic band with as many electrons and the same conductivity or Seebeck coefficient. Those are of the electrons alone, and count the undoped crystal's own among them.", "The values without an axis are for grains of all orientations side by side.", "While one sign of carrier conducts, the coefficient depends on how the relaxation time changes with energy, and not on its length. The second set of values has scattering in proportion to the density of states, which in doped crystals missed measurements by more, nearly always falling short, and sometimes had the wrong sign.", "Doping only moves the Fermi level in the static crystal's bands, which is crude at 10²¹ per cm³. Phonon drag and polarons are left out, and whether the crystal can be so doped or so heated isn't calculated."], "caution": "Some of these results are doubtful; see the notes after them.", "values": {"net_doping_per_cm3": [1e+18, 1e+19, 1e+20, 1e+21], "seebeck_coefficient_microvolt_per_K": {"300 K": [-830, -632, -433, -232], "600 K": [-728, -657, -460, -259], "900 K": [456, 85, -442, -263]}, "seebeck_coefficient_with_scattering_by_density_of_states_microvolt_per_K": {"300 K": [-875, -677, -479, -282], "600 K": [-390, -679, -486, -285], "900 K": [565, 404, -411, -277]}, "seebeck_coefficient_by_axis_microvolt_per_K": {"a": {"300 K": [-832, -634, -435, -235], "600 K": [-730, -658, -461, -260], "900 K": [449, 75, -443, -264]}, "c": {"300 K": [-787, -588, -389, -186], "600 K": [-651, -625, -429, -228], "900 K": [571, 304, -406, -246]}}, "conductivity_over_relaxation_time_1e18_per_ohm_m_s": {"300 K": [0.0008, 0.008, 0.08, 0.75], "600 K": [0.00057, 0.0053, 0.053, 0.51], "900 K": [0.014, 0.01, 0.041, 0.39]}, "conductivity_over_relaxation_time_by_axis_1e18_per_ohm_m_s": {"a": {"300 K": [0.0011, 0.011, 0.11, 1.1], "600 K": [0.00083, 0.0077, 0.077, 0.74], "900 K": [0.019, 0.015, 0.06, 0.57]}, "c": {"300 K": [0.00011, 0.0011, 0.011, 0.098], "600 K": [5.9e-05, 0.00054, 0.0053, 0.049], "900 K": [0.0021, 0.0013, 0.0038, 0.034]}}, "undoped_seebeck_coefficient_microvolt_per_K": {"600 K": 719, "900 K": 483}, "undoped_seebeck_coefficient_with_scattering_by_density_of_states_microvolt_per_K": {"600 K": 857, "900 K": 570}, "undoped_seebeck_coefficient_by_axis_microvolt_per_K": {"a": {"600 K": 712, "900 K": 478}, "c": {"600 K": 850, "900 K": 586}}, "undoped_conductivity_over_relaxation_time_1e18_per_ohm_m_s": {"600 K": 0.00041, "900 K": 0.014}, "undoped_conductivity_over_relaxation_time_by_axis_1e18_per_ohm_m_s": {"a": {"600 K": 0.00059, "900 K": 0.021}, "c": {"600 K": 5.5e-05, "900 K": 0.0022}}, "undoped_carriers_of_each_sign_per_cm3": {"600 K": 1e+17, "900 K": 5.4e+18}, "fermi_level_above_the_conduction_band_bottom_eV": {"300 K": [-0.22, -0.16, -0.1, -0.03], "600 K": [-0.46, -0.34, -0.22, -0.1], "900 K": [-0.57, -0.51, -0.35, -0.17]}, "conductivity_mass_in_electron_masses": {"300 K": [35, 35, 35, 37], "600 K": [53, 53, 53, 55], "900 K": [69, 69, 70, 72]}, "seebeck_mass_in_electron_masses": {"300 K": [14, 14, 13, 13], "600 K": [8.4, 8.3, 8.3, 7.9], "900 K": [5.8, 5.8, 5.7, 5.4]}, "highest_power_factor_over_relaxation_time_1e10_W_per_m_K2_s": {"300 K": 4.1, "600 K": 3.4, "900 K": 2.7}, "doping_at_that_power_factor_per_cm3": {"300 K": 1e+21, "600 K": 1e+21, "900 K": 1e+21}, "seebeck_coefficient_at_that_power_factor_microvolt_per_K": {"300 K": -232, "600 K": -259, "900 K": -263}, "gap_of_these_bands_eV": 1.07}, "structure": {"cell": {"a": 5.755, "c": 21.16}, "sites": [["K", "3a", 0, 0, 0], ["K", "3a", 0, 0, 0.1935], ["K", "3a", 0, 0, 0.4054], ["Mn", "3a", 0, 0, 0.6066], ["Cr", "3a", 0, 0, 0.7921], ["O", "3a", 0, 0, 0.5316], ["O", "3a", 0, 0, 0.8696], ["O", "9b", 0.1547, 0.8453, 0.7653], ["O", "9b", 0.1821, 0.8179, 0.2984]], "relaxed_in": "r²SCAN", "starting_structure": "a calculated one from the Materials Project"}, "ground_state": {"method": "r²SCAN", "program": "dft", "energy_above_hull_meV_per_atom": 8, "magnetic_order": "none"}, "notes_on_the_results": {"notes": ["The undoped crystal's own electrons and holes change the coefficient by 10 μV/K or more up to 10¹⁸ per cm³ at 600 K and up to 10²⁰ at 900 K, and the second set's often at heavier doping and lower temperature too. Those values, of which some even have their sign reversed, hang on the gap, and on giving electrons and holes the same relaxation time. r²SCAN usually makes a gap too narrow. HSE06 gives these bands a gap of 2.05 eV.", "The electrons are so heavy that they may hop rather than move in bands, which the calculation assumes.", "The bands have a gap of 1.07 eV, against a gap of 1.07 eV without spin–orbit coupling.", "Within 0.3 eV of their bottom, the conduction bands have minima at the zone-boundary point k = (0.5, 0, 0.5) (3 valleys), at Γ (one valley, 0.04 eV higher) and at a point near k = (0.35, 0.35, 0) (2 valleys, in one spin–orbit branch, 0.11 eV higher). Here k is in the reciprocal axes of the conventional cell. Valleys with a barrier of under 15 meV between them count as one. Where the coupling parts the spins, a valley that is named for a point may lie beside it.", "The undoped values hang on the gap, and the coefficient above all on the assumption that electrons and holes have the same relaxation time. At 600 K the coefficient can be tens of μV/K off, since the sums count no state over 18 kT from the Fermi level. At 300 K the gap is too wide for the sums to give them.", "The highest power factor is sought among the dopings of 10¹⁷ to 10²¹ per cm³ that give the coefficient the carriers' own sign, and leave the Fermi level within 0.5 eV of the gap. At 300, 600 and 900 K it is still rising at one of those limits.", "The remaining notes are on the crystal's structure and ground state.", "At its size, the gap in r²SCAN is typically 20 to 40% too narrow, by our tests, and can be under half the real one."]}, "run_times": {"this_property": ["r²SCAN+SOC single point with band energies, 2 runs (13 atoms, 4×4×4 k-mesh): 13 s (bands at 28 k-points) and 18 s (bands at 50 k-points) on 16 vCPUs (AMD EPYC).", "BoltzTraP2, band interpolation and Boltzmann transport (13 atoms, 14 bands, 38 irreducible k-points): 5 s on 4 vCPUs (AMD EPYC).", "BoltzTraP2, band interpolation and search for valleys (13 atoms, 14 bands, 38 irreducible k-points): 2 s on 4 vCPUs (AMD EPYC).", "Together these used 8.7 vCPU-minutes."]}}